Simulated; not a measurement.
{"formula": "Sc4RhPd2Au", "space_group": "R-3m", "property": "orbital make-up of the electronic states", "method": {"name": "r²SCAN, with Löwdin's projections of the states", "program": "our DFT code", "known_error": "In our tests on 61 crystals, our DFT code and VASP agreed within 0.05 eV on a centre and 1 point on a share nine times in ten, but another choice of orbitals often changes a share by 10 to 60% of itself, and typically moves a centre by 0.1 eV, or by 0.3 for an early metal's d and 0.7 for a metal's p."}, "notes": ["Our DFT code projects the states on free atoms' orbitals, made orthogonal by Löwdin's method, and our own script averages over energy, so counts and shares are approximate.", "A shell's centre is the mean energy of the middle 80% of its filled states, over all its element's atoms, and its marks are the means around their 10% and 90% points. Its count includes its share of the bonds, so a formally empty shell has one too.", "Energies are from the Fermi level, and states are counted down to −12 eV, or −17 for Sc 3d. A shell may have gaps between its marks, so its centre is a mean and needn't be a level. Weight in a distant band can pull a mark far out, and the centre too.", "Densities of states are of both spins, and are converged to about 5%, except beside narrow peaks and in dips. Those at the Fermi level are averaged over about 0.1 eV, so beside a steep edge they take in its tail.", "The rest of the states lies in shells that aren't named, such as most elements' outer s, or in no orbital, as between the atoms. Most metals' empty p shells aren't projected on, so their neighbours' counts and shares take in part of that weight.", "The d shell of Sc is wide enough to take in part of the neighbours' states, so its weight in the filled states and at the Fermi level can be too high.", "These states are calculated without spin–orbit coupling, which would split Au 5d."], "values": {"filled_shells": {"Sc 3d": {"electrons_per_atom": 1.8, "centre_eV": -2.44, "lower_mark_eV": -5.0, "upper_mark_eV": -0.3}, "Rh 4d": {"electrons_per_atom": 8.4, "centre_eV": -2.74, "lower_mark_eV": -4.0, "upper_mark_eV": -1.7}, "Pd 4d": {"electrons_per_atom": 9.3, "centre_eV": -3.63, "lower_mark_eV": -4.5, "upper_mark_eV": -2.4}, "Au 5d": {"electrons_per_atom": 9.6, "centre_eV": -5.46, "lower_mark_eV": -5.7, "upper_mark_eV": -4.2}}, "states_at_the_fermi_level_per_eV_per_atom": 0.59, "mean_states_per_eV_per_atom_in_ranges_from_the_fermi_level": {"−1.5 to 0 eV": 0.48, "−0.3 to 0 eV": 0.58, "0 to 0.3 eV": 0.6, "0 to 1.5 eV": 1.03}, "shares_at_the_fermi_level_percent": {"Sc 3d": 53, "Pd 4d": 8, "Rh 4d": 6, "Au 5d": 3, "the rest": 30}, "states_at_the_fermi_level_per_eV_per_atom_of_its_element": {"Sc 3d": 0.63, "Rh 4d": 0.27, "Pd 4d": 0.2, "Au 5d": 0.12}}, "structure": {"cell": {"a": 4.659, "c": 22.918}, "sites": [["Sc", "6c", 0, 0, 0.1213], ["Sc", "6c", 0, 0, 0.3724], ["Rh", "3a", 0, 0, 0], ["Pd", "6c", 0, 0, 0.2521], ["Au", "3b", 0, 0, 0.5]], "relaxed_in": "r²SCAN", "starting_structure": "a calculated one from the Alexandria database"}, "ground_state": {"method": "r²SCAN", "program": "our DFT code", "energy_above_hull_meV_per_atom": 14, "magnetic_order": "none"}, "notes_on_the_results": {"notes": ["Within 1.5 eV of the Fermi level the density of states, per eV and atom and averaged over about 0.1 eV, is highest (1.69) at the upper end of that range. Within 1.5 eV of the Fermi level it is lowest (0.36) at the lower end of that range."]}, "run_times": {"this_property": ["Our DFT code, r²SCAN single point with density of states (8 atoms, 9×9×9 k-mesh, 17×17×17 k-mesh for the density of states): 25 s on 16 vCPUs (AMD EPYC)."]}}